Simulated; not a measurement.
{"material": "amorphous SiO₂/largely crystalline HfO₂ with an oxide layer of 50% C and 50% Ca", "family": "dipole layers between amorphous silica and largely crystalline hafnia", "design": {"dopant": "C", "codopant": "Ca", "share": 50}, "added_cations_1e14_per_cm2": {"C": 3.63, "Ca": 3.63}, "method": "Learned potentials made this structure. NEP89 quenched the two films, and PET-MAD relaxed them, and then, with every mass set to 25 u, melted the middle of the stack at 5000 K, held it at 3200 K for 4.5 ps, cooled it to 1400 K in 9 ps and then to 100 K, and relaxed it. r²SCAN at 500 eV (PAW, Γ point, dipole correction) then relaxed it for up to 12 steps, towards 0.12 eV/Å. Atoms tagged 0 stayed where the potentials put them, and those tagged 2 moved as one body. The undoped stacks' and crystalline oxides' values were calculated beforehand in the DFT code, with the same PAW files. A threshold shift is the vacuum step of a blank, which is the same stack with a layer of HfO₂, less this stack's. In trials with C alone, no chain of bonds joined the silica to the hafnia in 12 of 16 cells. The shift of such a cell is that of two separate faces with the oxide between them, and not of a bonded gate stack. About half of the carbon was free CO₂.", "check_against_measurements": "This method missed its check: for six elements, differences between mean shifts were 0.32 V off, where 0.25 was allowed and predicting no change gives 0.44. That supports a large change's direction, and not its size. The other quantities are unchecked. No measured shift was compared for C. No measured shift was compared for Ca.", "limits": "There is no silicon channel, gate metal or fixed charge, and the layer was put at the interface by hand. The potentials have no explicit long-range electrostatics. PET-MAD's energies favour large dipoles more than r²SCAN's do, so it probably exaggerates differences between layers. The slab's free faces can set its gap. The melt's height is fixed by an assumed volume for each oxide, which the added thickness mostly repeats.", "note": "This is one small glass. Its step scatters from glass to glass by 0.6 to 1.2 V, depending on the layer, so only the mean of many is a prediction. A state's shares are as the DFT code divides it among the atoms, and another division would give other shares.", "zero_of_the_shifts": "The blank only adds HfO₂ to HfO₂, which should shift nothing, yet its vacuum step lies 0.26 ± 0.05 V from that of the stack with no layer, for an unknown cause. So the zero of these shifts is unsure by about that much, and those from the blank were mostly more negative than the measured ones.", "threshold_shift_of_all_cells_V": {"mean": -0.777, "standard_error": 0.092, "cells": 124, "mean_from_the_stack_with_no_layer": -0.517}, "r2SCAN": {"vacuum_step_hafnia_less_silica_eV": -1.599, "slab_gap_eV": 3.504, "highest_filled_state_shares": {"O": 0.93, "Si": 0.03, "Hf": 0.03, "Ca": 0.02, "C": 0.0}, "lowest_empty_state_shares": {"O": 0.41, "Si": 0.0, "Hf": 0.59, "Ca": 0.0, "C": 0.0}, "threshold_shift_V": 0.26, "largest_force_left_eV_per_angstrom": 0.451, "dopants": {"C": {"effective_coordination_number": 2.68, "oxygen_bond_angstrom": 1.25, "share_of_its_oxygens_on_Si": 0.0, "share_of_its_oxygens_on_Hf": 0.45}, "Ca": {"effective_coordination_number": 5.18, "oxygen_bond_angstrom": 2.352, "share_of_its_oxygens_on_Si": 0.12, "share_of_its_oxygens_on_Hf": 0.65}}, "Si_O_Si_bridges": 47, "oxygens_on_one_Si": 2, "O_O_bonds": 0}, "structure_from_the_learned_potentials": {"cell_angstrom": [10.5, 10.5, 30.0], "elements": "O Si O O O O Si O O O Si O O O Si O O Si O Si O Si O O O Si O Si Si O Si Si O O O O Si O O O O O Si O O O O O Si Si Si Si O O O O O O O O Si O O Si Si Si O O Si O Si O Hf O O O Hf Hf Hf O O O Hf Hf O O O Hf Hf O O Hf O O O O Hf O O Hf Hf Hf O O O O O O Hf O Hf O O O O O Hf O Hf Hf O Hf O Hf O O O O O O Hf O Hf O O O O O Hf Hf O O O O O O Ca C Ca O O O Ca O Ca O C O C O C O O O", "tags": "10101111011001011011101010001011110111000010000100101010010000010110110022222221112212211212111112211222112221112121212121212121221122121211121111111111111111111111", "positions_angstrom": [[7.394, 2.12, 13.987], [9.276, 6.598, 9.027], [1.341, 10.225, 10.574], [2.996, 5.014, 5.31], [8.007, 2.511, 11.268], [8.682, 8.415, 12.24], [10.337, 4.803, 12.672], [9.846, 0.248, 12.467], [1.563, 6.036, 7.041], [8.62, 6.377, 10.471], [0.166, 0.698, 11.106], [9.256, 2.443, 7.595], [2.486, 1.594, 9.035], [7.504, 10.103, 13.882], [8.118, 1.306, 7.484], [9.552, 0.808, 9.949], [4.196, 5.461, 12.348], [5.619, 5.34, 8.581], [3.452, 0.873, 11.444], [2.778, 0.35, 10.084], [9.358, 3.586, 13.25], [3.418, 9.474, 7.564], [3.537, 3.074, 12.908], [8.483, 7.932, 8.509], [5.211, 0.995, 13.221], [4.455, 5.193, 6.013], [5.246, 6.572, 5.651], [1.819, 4.564, 6.378], [6.412, 0.798, 14.311], [4.248, 5.209, 7.671], [3.674, 1.442, 12.979], [0.998, 3.569, 10.43], [1.47, 4.785, 13.071], [10.409, 4.578, 11.072], [0.328, 7.123, 8.974], [6.737, 6.633, 12.225], [8.371, 9.95, 12.534], [2.477, 4.161, 10.744], [0.644, 3.569, 8.882], [4.739, 2.2, 7.727], [10.146, 8.079, 6.6], [4.772, 8.794, 6.989], [8.34, 6.879, 11.975], [6.522, 4.073, 8.062], [7.016, 1.912, 6.45], [3.622, 9.763, 9.167], [6.17, 6.789, 8.109], [7.462, 0.025, 11.311], [5.922, 2.996, 6.971], [5.887, 7.631, 6.736], [8.014, 1.187, 10.342], [8.675, 8.676, 7.083], [2.683, 1.082, 14.207], [8.685, 10.321, 7.132], [0.819, 2.181, 11.303], [0.257, 4.085, 6.275], [2.465, 3.141, 6.899], [9.436, 6.122, 12.932], [2.119, 8.528, 7.418], [7.323, 1.287, 8.898], [10.026, 3.853, 7.728], [3.101, 0.407, 6.831], [5.366, 3.873, 5.711], [5.759, 5.37, 11.831], [0.922, 7.451, 7.48], [7.812, 3.105, 12.78], [6.615, 4.17, 12.52], [9.201, 5.213, 8.129], [2.929, 4.42, 12.294], [5.582, 5.274, 10.199], [3.167, 1.871, 7.579], [7.318, 8.254, 6.246], [9.693, 2.422, 23.16], [8.338, 9.425, 24.621], [3.087, 5.921, 24.63], [8.338, 5.921, 24.622], [9.706, 5.92, 23.153], [7.036, 4.169, 24.259], [9.705, 9.422, 23.152], [9.55, 4.154, 18.996], [4.193, 2.345, 20.953], [4.043, 0.451, 18.986], [1.791, 7.671, 24.26], [7.043, 7.672, 24.252], [1.71, 5.903, 20.862], [8.279, 0.685, 22.67], [5.888, 2.423, 24.688], [0.316, 2.509, 18.867], [0.338, 5.864, 19.323], [3.029, 4.164, 22.679], [1.116, 2.292, 17.137], [1.783, 0.673, 24.267], [4.231, 5.847, 17.209], [4.172, 9.427, 21.101], [9.476, 5.936, 21.024], [6.694, 7.904, 18.866], [5.512, 9.45, 19.52], [0.635, 2.422, 24.69], [5.558, 4.169, 22.875], [5.213, 2.236, 18.997], [2.991, 4.223, 20.556], [4.453, 5.922, 23.158], [0.31, 4.169, 22.877], [5.898, 5.927, 24.68], [9.701, 0.723, 19.056], [7.001, 2.726, 20.035], [3.042, 7.674, 22.676], [5.557, 0.676, 22.876], [4.441, 2.423, 23.167], [1.698, 4.276, 18.991], [2.86, 0.645, 20.632], [4.192, 6.033, 20.986], [5.899, 9.42, 24.682], [5.324, 5.235, 15.339], [5.568, 7.673, 22.864], [9.362, 2.408, 21.058], [7.036, 0.674, 24.259], [6.625, 0.569, 18.99], [4.453, 9.423, 23.16], [0.076, 9.192, 19.081], [3.079, 2.424, 24.648], [2.752, 7.702, 20.559], [8.28, 4.162, 22.671], [8.249, 4.154, 20.57], [0.646, 5.925, 24.684], [1.631, 9.59, 20.446], [3.087, 9.424, 24.632], [1.662, 2.193, 20.334], [0.309, 0.676, 22.876], [3.028, 0.685, 22.681], [8.027, 7.643, 20.536], [6.938, 9.43, 20.92], [1.785, 4.169, 24.266], [8.33, 2.423, 24.639], [1.371, 7.597, 19.043], [0.32, 7.672, 22.867], [4.587, 4.241, 19.309], [8.293, 7.674, 22.666], [8.158, 0.744, 20.428], [5.323, 6.158, 19.082], [9.42, 9.354, 20.861], [0.645, 9.419, 24.683], [6.98, 5.793, 20.306], [0.622, 5.8, 17.196], [9.244, 5.63, 16.01], [4.155, 7.842, 19.103], [2.621, 4.167, 16.879], [0.21, 9.894, 16.578], [3.607, 0.72, 16.345], [1.229, 10.003, 17.398], [9.332, 7.464, 18.988], [6.029, 8.639, 10.068], [0.568, 2.064, 14.846], [0.12, 10.45, 15.481], [8.171, 7.336, 16.963], [0.535, 4.375, 15.509], [5.239, 8.62, 10.912], [9.752, 9.128, 17.072], [5.321, 5.573, 16.498], [4.447, 8.572, 11.757], [10.426, 5.254, 16.215], [5.773, 0.501, 15.723], [4.317, 2.581, 17.321], [6.415, 5.742, 17.271]]}, "structure_after_r2SCAN": {"cell_angstrom": [10.5, 10.5, 30.0], "elements": "O Si O O O O Si O O O Si O O O Si O O Si O Si O Si O O O Si O Si Si O Si Si O O O O Si O O O O O Si O O O O O Si Si Si Si O O O O O O O O Si O O Si Si Si O O Si O Si O Hf O O O Hf Hf Hf O O O Hf Hf O O O Hf Hf O O Hf O O O O Hf O O Hf Hf Hf O O O O O O Hf O Hf O O O O O Hf O Hf Hf O Hf O Hf O O O O O O Hf O Hf O O O O O Hf Hf O O O O O O Ca C Ca O O O Ca O Ca O C O C O C O O O", "tags": "10101111011001011011101010001011110111000010000100101010010000010110110022222221112212211212111112211222112221112121212121212121221122121211121111111111111111111111", "positions_angstrom": [[7.548, 2.075, 14.023], [9.276, 6.598, 9.027], [1.419, 10.213, 10.591], [2.996, 5.014, 5.31], [8.074, 2.321, 11.294], [8.773, 8.31, 12.249], [10.403, 4.755, 12.655], [9.89, 0.189, 12.395], [1.563, 6.036, 7.041], [8.622, 6.329, 10.462], [0.201, 0.663, 11.034], [9.256, 2.443, 7.595], [2.486, 1.594, 9.035], [7.576, 10.063, 13.759], [8.118, 1.306, 7.484], [9.6, 0.727, 9.867], [4.276, 5.348, 12.366], [5.619, 5.34, 8.581], [3.608, 0.859, 11.37], [2.828, 0.36, 10.066], [9.425, 3.527, 13.147], [3.418, 9.474, 7.564], [3.457, 2.98, 12.975], [8.483, 7.932, 8.509], [5.379, 1.057, 13.155], [4.455, 5.193, 6.013], [5.246, 6.572, 5.651], [1.819, 4.564, 6.378], [6.552, 0.77, 14.263], [4.248, 5.209, 7.671], [3.813, 1.374, 12.916], [1.039, 3.548, 10.415], [1.537, 4.85, 13.025], [10.486, 4.59, 11.05], [0.328, 7.123, 8.974], [6.804, 6.506, 12.296], [8.434, 9.847, 12.432], [2.542, 4.074, 10.744], [0.644, 3.569, 8.882], [4.739, 2.2, 7.727], [10.146, 8.079, 6.6], [4.772, 8.794, 6.989], [8.385, 6.789, 11.981], [6.522, 4.073, 8.062], [7.016, 1.912, 6.45], [3.622, 9.763, 9.167], [6.17, 6.789, 8.109], [7.541, -0.194, 11.151], [5.922, 2.996, 6.971], [5.887, 7.631, 6.736], [8.057, 1.068, 10.299], [8.675, 8.676, 7.083], [2.875, 0.776, 14.067], [8.685, 10.321, 7.132], [0.825, 2.149, 11.264], [0.257, 4.085, 6.275], [2.465, 3.141, 6.899], [9.482, 6.055, 12.943], [2.119, 8.528, 7.418], [7.323, 1.287, 8.898], [10.026, 3.853, 7.728], [3.101, 0.407, 6.831], [5.366, 3.873, 5.711], [5.83, 5.264, 11.818], [0.922, 7.451, 7.48], [7.903, 3.017, 12.759], [6.677, 4.028, 12.428], [9.201, 5.213, 8.129], [2.969, 4.358, 12.298], [5.614, 5.249, 10.195], [3.167, 1.871, 7.579], [7.318, 8.254, 6.246], [10.36, 1.702, 22.678], [9.005, 8.706, 24.139], [3.755, 5.202, 24.148], [9.005, 5.201, 24.14], [10.373, 5.201, 22.671], [7.704, 3.449, 23.777], [10.373, 8.703, 22.67], [10.156, 3.458, 18.519], [4.89, 1.577, 20.458], [4.673, -0.301, 18.502], [2.458, 6.951, 23.778], [7.71, 6.952, 23.77], [2.404, 5.168, 20.367], [8.947, -0.034, 22.188], [6.555, 1.704, 24.206], [0.932, 1.813, 18.534], [0.993, 5.148, 18.862], [3.697, 3.444, 22.197], [1.631, 1.445, 16.798], [2.45, -0.046, 23.785], [4.616, 5.104, 17.018], [4.832, 8.732, 20.635], [10.151, 5.211, 20.558], [7.334, 7.164, 18.413], [6.168, 8.746, 19.048], [1.303, 1.702, 24.208], [6.226, 3.45, 22.393], [5.831, 1.5, 18.49], [3.674, 3.472, 20.033], [5.121, 5.202, 22.676], [0.977, 3.449, 22.395], [6.565, 5.207, 24.198], [10.333, -0.013, 18.63], [7.68, 1.94, 19.625], [3.709, 6.954, 22.194], [6.225, -0.044, 22.394], [5.108, 1.703, 22.685], [2.311, 3.544, 18.515], [3.52, -0.072, 20.164], [4.855, 5.365, 20.507], [6.566, 8.7, 24.2], [5.303, 4.299, 15.074], [6.236, 6.954, 22.382], [10.066, 1.71, 20.567], [7.704, -0.045, 23.777], [7.279, -0.158, 18.488], [5.12, 8.704, 22.678], [0.69, 8.458, 18.615], [3.746, 1.705, 24.166], [3.4, 7.0, 20.081], [8.948, 3.443, 22.189], [8.878, 3.435, 20.099], [1.314, 5.206, 24.202], [2.283, 8.903, 19.922], [3.754, 8.705, 24.15], [2.356, 1.521, 19.946], [0.977, -0.044, 22.394], [3.696, -0.034, 22.199], [8.695, 6.926, 20.076], [7.607, 8.727, 20.438], [2.452, 3.449, 23.784], [8.997, 1.704, 24.157], [2.001, 6.885, 18.589], [0.987, 6.953, 22.385], [5.426, 3.523, 18.987], [8.96, 6.954, 22.184], [8.78, 0.055, 19.951], [5.961, 5.47, 18.664], [10.101, 8.59, 20.412], [1.313, 8.699, 24.201], [7.664, 5.073, 19.821], [1.204, 5.144, 16.724], [9.757, 4.976, 15.646], [4.8, 7.166, 18.65], [3.102, 3.484, 16.274], [0.661, 9.112, 16.076], [3.709, 0.137, 16.177], [1.745, 9.185, 16.81], [9.959, 6.734, 18.518], [5.29, 8.289, 10.818], [0.765, 1.356, 14.59], [0.499, 9.662, 14.984], [8.664, 6.659, 16.533], [0.899, 3.534, 15.252], [4.662, 8.438, 11.783], [10.212, 8.412, 16.654], [5.567, 4.809, 16.148], [4.026, 8.578, 12.749], [10.916, 4.545, 15.862], [5.964, 0.369, 15.661], [4.506, 1.99, 17.177], [6.771, 5.124, 16.633]]}, "run_times": ["melt and quench of 2 cells with the learned potential PET-MAD, 64 runs (164 atoms): 2,156 to 4,932 s each on 4 vCPUs (AMD EPYC, Intel Xeon).", "r²SCAN relaxation, 125 runs (164 atoms): 141 to 1,114 s each on 16 vCPUs (AMD EPYC, Intel Xeon).", "HSE06 single point, 4 runs (164 atoms): 451 to 696 s each on 16 vCPUs (AMD EPYC)."]}